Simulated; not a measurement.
{"formula": "Sc8PtAu2", "space_group": "C2/m", "property": "vacancy", "of": {"defect": "Pt vacancy", "charge": 0}, "method": {"name": "r²SCAN supercell, relaxed in a fixed cell", "program": "dft", "known_error": "In 25 pure metals the vacancy's energy was 0.3 eV from the measured one on average and up to 1.1 eV off; no alloy or metallic compound was checked, and of magnetic compounds only two oxides, whose O vacancies were 0.3 and 0.9 eV too high."}, "notes": ["It is in an antiferromagnetic supercell of 88 atoms that repeats every 11.5 Å.", "In the compound the chemical potential of Pt is at most its element's, and wherever it is lower, the vacancy costs less by as much.", "The values leave out spin–orbit coupling.", "The remaining notes are on the crystal's structure and ground state.", "r²SCAN can give a metal moments that are too large, or that the real one lacks, and can choose the wrong order."], "caution": "The crystal's structure or ground state is in some doubt; see the notes after the results.", "values": {"formation_energy_with_its_atom_put_in_its_element_eV": 4.06, "the_same_with_no_atom_moved_eV": 4.28, "element_as": "fcc Pt (space group Fm-3m)", "change_of_net_moment_muB": 1.9}, "structure": {"cell": {"a": 16.156, "b": 4.784, "c": 6.425, "beta": 108.48}, "sites": [["Sc", "4i", 0.0924, 0, 0.4452], ["Sc", "4i", 0.1639, 0, 0.962], ["Sc", "4i", 0.302, 0, 0.6991], ["Sc", "4i", 0.4746, 0, 0.2211], ["Pt", "2a", 0, 0, 0], ["Au", "4i", 0.3172, 0, 0.2932]], "relaxed_in": "r²SCAN", "starting_structure": "a guess, made by putting other elements into a known structure and scaling its cell"}, "ground_state": {"method": "r²SCAN", "program": "dft", "energy_above_hull_meV_per_atom": 26, "magnetic_order": "antiferromagnetic", "kind_of_order_is_decided_in_this_method": false}, "notes_on_the_results": {"notes": ["Relaxing moves the nearest atoms: 8 Sc by 0.03 to 0.17 Å inwards.", "A learned potential (PET-OMat) gave DFT its first guess, and found no other low minimum by pushing the atoms around this vacancy.", "The remaining notes are on the crystal's structure and ground state.", "The magnetic order is undecided, since the lowest states are too close to rank with confidence."]}, "run_times": {"this_property": ["The learned potential PET-OMat, relaxations of a supercell with a vacancy (87 atoms, 1 defect position): 35 s on 16 vCPUs (AMD EPYC).", "r²SCAN relaxation in a fixed cell, 2 runs (12 k-points, spin-polarised, 4 steps): 90 s (88 atoms) and 1.9 min (87 atoms) on 16 vCPUs (AMD EPYC).", "r²SCAN single point, 4 runs (spin-polarised): from 15 s (22 atoms, 48 k-points) to 5.0 min (87 atoms, 81 k-points) on 16 vCPUs, summing to 9.6 min.", "Together these used 3.6 vCPU-hours.", "Its runs, timed or not, include those on the perfect crystal, but not any shared ones behind its element's energy."]}}